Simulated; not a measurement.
{"formula": "MnRu3Si2", "space_group": "P4/mmm", "property": "magnetic ground state among collinear orders", "method": {"name": "r²SCAN", "program": "dft", "known_error": "On metals of V to Ni other than oxides and halides in our tests, it told rightly whether a magnet has a net moment or is an antiferromagnet in 82 of 96, made strong magnets' net moments 14% too large on average, and gave moments to 13 of 22 that have no magnetic order. Its competing phases and elements may have used any of our builds. Put on one zero, their energies agreed within 0.13 meV per atom in nine of ten, but about one magnetic run in fifty ended in another state."}, "notes": ["The moments are spins alone, and a site's is that within a sphere whose radius is about 0.4 of its atom's shortest bond.", "A label such as Ru2 counts that element's sites, in the structure's order.", "Plain r²SCAN's moments in the antiferromagnetic metals that we tested were about right where the measured ones are large, but 1 to 2 μB too high where those are about 2 μB or less. Plain r²SCAN also gives moments, small or large, to many metals that have no magnetic order."], "caution": "Some of these results are doubtful; see the notes after them.", "values": {"magnetic_order": "antiferromagnetic", "kind_of_order_is_decided_in_this_method": true, "net_moment_μB_per_formula_unit": 0.0, "site_moments_μB": {"Mn": [3.58, -3.58], "Ru2": [0.05, -0.05]}, "list_of_orders": [{"order": "the ground state's order (spins opposed in half of the Mn–Mn pairs at 2.93 Å and all at 8.90 Å)", "energy_meV_per_magnetic_atom": -90}, {"order": "spins opposed in half of the Mn–Mn pairs at 2.93 Å and none at 8.90 Å", "energy_meV_per_magnetic_atom": -88}, {"order": "spins opposed in half of the Mn–Mn pairs at 2.93 Å and half at 8.90 Å", "energy_meV_per_magnetic_atom": -87}, {"order": "spins opposed in all of the Mn–Mn pairs at 2.93 Å and none at 8.90 Å", "energy_meV_per_magnetic_atom": -36}, {"order": "parallel spins", "energy_meV_per_magnetic_atom": 0}]}, "structure": {"cell": {"a": 2.92, "c": 8.953}, "sites": [["Mn", "1a", 0, 0, 0], ["Ru", "1d", 0.5, 0.5, 0.5], ["Ru", "2h", 0.5, 0.5, 0.1828], ["Si", "2g", 0, 0, 0.3335]], "relaxed_in": "r²SCAN", "starting_structure": "a calculated one from the Alexandria database"}, "ground_state": {"method": "r²SCAN", "program": "dft", "energy_above_hull_meV_per_atom": 61}, "notes_on_the_results": {"notes": ["By their coarse meshes of k-points, the list's energies can be several meV off.", "Spins are opposed in half of the Mn–Mn pairs at 2.92 Å and in half at 4.13 Å. The spins form (112) layers 1.9 Å apart, two up and two down.", "This is the lowest state found from ten collinear starts. The list's distances and energies, per Mn, are from rougher runs with fewer k-points, on the structure relaxed from parallel spins. With the two compared states relaxed and with the full k-points, this state lies 94 meV per Mn below parallel spins. The list leaves out further states, from −32 up.", "In its magnetic order, a distortion shifts atoms by up to 0.01 Å, which is averaged out in the structure that is given."]}}